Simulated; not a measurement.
{"material": "amorphous SiO₂/largely crystalline HfO₂ with an oxide layer of 75% Th and 25% Sr", "family": "dipole layers between amorphous silica and largely crystalline hafnia", "design": {"dopant": "Sr", "codopant": "Th", "share": 75}, "added_cations_1e14_per_cm2": {"Sr": 1.81, "Th": 5.44}, "method": "Learned potentials made this structure. NEP89 quenched the two films, and PET-MAD relaxed them, and then, with every mass set to 25 u, melted the middle of the stack at 5000 K, held it at 3200 K for 4.5 ps, cooled it to 1400 K in 9 ps and then to 100 K, and relaxed it. r²SCAN at 500 eV (PAW, Γ point, dipole correction) then relaxed it for up to 12 steps, towards 0.12 eV/Å. Atoms tagged 0 stayed where the potentials put them, and those tagged 2 moved as one body. The undoped stacks' and crystalline oxides' values were calculated beforehand in the DFT code, with the same PAW files. A threshold shift is the vacuum step of a blank, which is the same stack with a layer of HfO₂, less this stack's.", "check_against_measurements": "This method missed its check: for six elements, differences between mean shifts were 0.32 V off, where 0.25 was allowed and predicting no change gives 0.44. That supports a large change's direction, and not its size. The other quantities are unchecked. Measured with Sr alone, in other stacks: the most negative of five caps of unknown dose (Kirsch et al., Applied Physics Letters, 2008), whose shifts were 0.25 to 0.6 V in size (Sivasubramani et al., VLSI Symposium 2007). No measured shift was compared for Th.", "limits": "There is no silicon channel, gate metal or fixed charge, and the layer was put at the interface by hand. The potentials have no explicit long-range electrostatics. PET-MAD's energies favour large dipoles more than r²SCAN's do, so it probably exaggerates differences between layers. The slab's free faces can set its gap. The melt's height is fixed by an assumed volume for each oxide, which the added thickness mostly repeats.", "note": "This is one small glass. Its step scatters from glass to glass by 0.6 to 1.2 V, depending on the layer, so only the mean of many is a prediction. A state's shares are as the DFT code divides it among the atoms, and another division would give other shares.", "zero_of_the_shifts": "The blank only adds HfO₂ to HfO₂, which should shift nothing, yet its vacuum step lies 0.26 ± 0.05 V from that of the stack with no layer, for an unknown cause. So the zero of these shifts is unsure by about that much, and those from the blank were mostly more negative than the measured ones.", "threshold_shift_of_all_cells_V": {"mean": -0.555, "standard_error": 0.072, "cells": 128, "mean_from_the_stack_with_no_layer": -0.291}, "r2SCAN": {"vacuum_step_hafnia_less_silica_eV": -1.423, "slab_gap_eV": 3.518, "highest_filled_state_shares": {"O": 0.95, "Si": 0.04, "Hf": 0.0, "Th": 0.0, "Sr": 0.02}, "lowest_empty_state_shares": {"O": 0.39, "Si": 0.0, "Hf": 0.53, "Th": 0.08, "Sr": 0.0}, "threshold_shift_V": 0.473, "largest_force_left_eV_per_angstrom": 0.119, "dopants": {"Sr": {"effective_coordination_number": 5.41, "oxygen_bond_angstrom": 2.605, "share_of_its_oxygens_on_Si": 0.77, "share_of_its_oxygens_on_Hf": 0.15}, "Th": {"effective_coordination_number": 5.64, "oxygen_bond_angstrom": 2.324, "share_of_its_oxygens_on_Si": 0.31, "share_of_its_oxygens_on_Hf": 0.65}}, "Si_O_Si_bridges": 43, "oxygens_on_one_Si": 10, "O_O_bonds": 0}, "structure_from_the_learned_potentials": {"cell_angstrom": [10.5, 10.5, 29.0], "elements": "O O O O Si O O Si O O O Si O O Si O O Si O O O O O O O O O O Si O Si O Si O O Si O Si O O O O Si O Si O O Si O O Si Si Si O O Si O O O O O Si Si O Si Si O Si Si Si O O O O O O O O O O Hf Hf Hf Hf Hf O Hf O O Hf Hf O O O O O O O O Hf O O O Hf Hf O Hf O O Hf Hf O Hf O O Hf O O O O O O Hf O O Hf Hf Hf O O Hf Hf Hf O Hf O O O O O O O O O O O O O Th Th O O O Th O Th Sr O O O O Th Th O Sr O", "tags": "0100001010110000100011001011011001110111011010101010100011111110001101102121212122212111221212222211221212211112222121111221121121112222111112211111111111111111111111", "positions_angstrom": [[1.927, 1.31, 7.426], [8.108, 9.213, 9.534], [3.949, 4.829, 5.654], [0.362, 1.265, 5.305], [1.901, 1.433, 5.793], [4.692, 8.739, 5.17], [4.543, 6.29, 17.227], [2.369, 4.428, 5.784], [4.027, 8.917, 14.297], [0.579, 6.617, 7.228], [0.362, 6.397, 11.601], [3.924, 5.42, 12.896], [9.398, 4.539, 7.005], [5.057, 4.369, 7.855], [8.849, 8.543, 5.85], [2.846, 0.21, 5.278], [0.487, 9.8, 14.292], [0.757, 1.27, 8.542], [10.086, 7.746, 5.129], [2.122, 8.178, 5.649], [1.238, 9.11, 11.728], [8.443, 5.517, 11.981], [7.41, 8.107, 5.217], [7.438, 3.297, 8.231], [5.65, 2.951, 10.23], [5.612, 6.641, 6.464], [4.848, 7.864, 9.302], [2.472, 7.093, 10.184], [5.364, 5.053, 6.424], [10.333, 4.436, 13.438], [5.342, 2.777, 11.856], [6.166, 9.104, 7.288], [8.04, 3.655, 6.754], [4.159, 3.907, 12.239], [0.484, 5.35, 9.35], [9.056, 8.026, 8.956], [9.86, 1.13, 7.737], [0.394, 0.862, 13.829], [0.386, 1.043, 12.171], [0.898, 2.548, 9.48], [2.357, 2.89, 5.231], [9.169, 9.684, 11.764], [7.632, 6.215, 10.758], [6.804, 4.389, 5.943], [0.212, 10.207, 11.202], [1.598, 4.3, 7.24], [4.024, 9.109, 11.382], [5.981, 8.136, 5.981], [6.544, 10.128, 11.598], [1.528, 5.65, 5.03], [5.013, 10.394, 11.059], [9.491, 1.085, 6.15], [6.167, 3.971, 9.071], [8.904, 10.156, 5.698], [3.611, 9.394, 7.476], [0.962, 7.053, 5.711], [6.5, 2.817, 12.952], [0.074, 8.014, 9.508], [8.514, 6.587, 9.456], [0.544, 0.041, 9.666], [6.525, 5.262, 10.056], [7.758, 9.196, 11.101], [3.952, 7.616, 10.645], [8.875, 8.168, 7.424], [4.966, 9.235, 8.367], [0.256, 5.11, 7.743], [4.463, 6.552, 11.773], [9.86, 5.822, 12.771], [3.306, 9.262, 5.877], [0.882, 6.75, 10.117], [5.1, 10.461, 9.427], [8.444, 2.309, 5.93], [2.555, 6.537, 23.908], [9.395, 7.753, 19.785], [2.551, 1.287, 23.911], [2.454, 0.142, 20.233], [6.053, 8.977, 23.967], [6.366, 2.65, 19.858], [4.3, 1.327, 21.957], [4.3, 4.207, 18.573], [9.554, 5.166, 22.437], [4.303, 2.58, 23.541], [0.804, 7.829, 23.539], [7.807, 6.627, 16.678], [7.802, 7.83, 23.538], [2.013, 2.48, 18.893], [0.673, 6.492, 19.721], [9.549, 0.043, 20.264], [7.802, 1.33, 21.956], [0.804, 2.579, 23.54], [0.705, 1.353, 19.892], [2.554, 8.977, 23.97], [10.086, 6.989, 13.911], [0.805, 4.051, 22.151], [0.799, 1.328, 21.955], [2.554, 3.728, 23.968], [9.552, 6.534, 23.909], [7.8, 6.579, 21.954], [7.849, 5.248, 18.26], [2.679, 9.566, 18.501], [6.052, 6.536, 23.909], [9.554, 3.725, 23.962], [6.9, 7.576, 18.536], [2.556, 10.416, 22.442], [7.825, 6.4, 19.901], [6.053, 1.287, 23.911], [6.053, 5.166, 22.438], [4.074, 2.262, 16.568], [0.342, 5.528, 18.003], [9.358, 3.92, 18.21], [5.923, 9.36, 18.66], [7.803, 9.302, 22.151], [6.053, 10.416, 22.441], [9.554, 8.974, 23.962], [6.054, 3.728, 23.966], [7.856, 1.402, 19.58], [4.301, 6.577, 21.952], [8.101, 2.427, 17.694], [8.859, 5.18, 15.86], [2.523, 5.689, 20.167], [5.986, 5.606, 20.333], [4.303, 4.05, 22.152], [4.303, 7.828, 23.539], [2.475, 4.178, 15.955], [9.146, 8.126, 16.81], [7.804, 2.58, 23.54], [4.654, 7.406, 15.501], [9.645, 9.242, 18.487], [4.303, 9.3, 22.152], [0.573, 0.238, 18.163], [4.42, 4.292, 16.544], [4.323, 6.139, 19.359], [9.555, 10.415, 22.439], [0.807, 9.302, 22.152], [2.554, 5.165, 22.439], [7.803, 4.052, 22.15], [6.21, 0.006, 20.303], [6.77, 0.799, 15.227], [5.297, 9.022, 16.696], [9.549, 5.252, 20.287], [7.826, 10.215, 18.275], [9.554, 1.283, 23.912], [0.802, 6.576, 21.954], [2.641, 10.252, 16.62], [10.432, 3.286, 16.598], [4.617, 5.657, 14.355], [7.262, 7.671, 11.449], [6.254, 4.03, 15.911], [0.691, 5.431, 15.623], [7.804, 2.823, 15.059], [9.626, 2.614, 19.757], [4.564, 1.272, 11.801], [1.186, 8.216, 18.759], [4.672, 0.307, 15.559], [4.141, 8.231, 19.146], [4.332, 2.154, 19.677], [8.514, 9.389, 14.663], [9.477, 1.339, 14.453], [6.689, 7.347, 15.25], [2.355, 5.691, 13.071], [4.49, 0.331, 18.329], [1.867, 8.123, 13.559], [1.727, 1.98, 16.594], [1.674, 1.698, 14.332], [1.364, 3.376, 11.581], [2.348, 7.154, 15.512]]}, "structure_after_r2SCAN": {"cell_angstrom": [10.5, 10.5, 29.0], "elements": "O O O O Si O O Si O O O Si O O Si O O Si O O O O O O O O O O Si O Si O Si O O Si O Si O O O O Si O Si O O Si O O Si Si Si O O Si O O O O O Si Si O Si Si O Si Si Si O O O O O O O O O O Hf Hf Hf Hf Hf O Hf O O Hf Hf O O O O O O O O Hf O O O Hf Hf O Hf O O Hf Hf O Hf O O Hf O O O O O O Hf O O Hf Hf Hf O O Hf Hf Hf O Hf O O O O O O O O O O O O O Th Th O O O Th O Th Sr O O O O Th Th O Sr O", "tags": "0100001010110000100011001011011001110111011010101010100011111110001101102121212122212111221212222211221212211112222121111221121121112222111112211111111111111111111111", "positions_angstrom": [[1.927, 1.31, 7.426], [7.96, 9.15, 9.492], [3.949, 4.829, 5.654], [0.362, 1.265, 5.305], [1.901, 1.433, 5.793], [4.692, 8.739, 5.17], [4.42, 6.05, 17.015], [2.369, 4.428, 5.784], [3.878, 8.697, 14.1], [0.579, 6.617, 7.228], [0.264, 6.448, 11.571], [3.825, 5.303, 12.717], [9.398, 4.539, 7.005], [5.057, 4.369, 7.855], [8.849, 8.543, 5.85], [2.846, 0.21, 5.278], [0.322, 9.673, 14.151], [0.757, 1.27, 8.542], [10.086, 7.746, 5.129], [2.122, 8.178, 5.649], [1.264, 9.07, 11.624], [8.376, 5.427, 11.898], [7.41, 8.107, 5.217], [7.438, 3.297, 8.231], [5.584, 2.826, 10.121], [5.612, 6.641, 6.464], [4.821, 7.831, 9.245], [2.41, 7.083, 10.105], [5.364, 5.053, 6.424], [10.3, 4.313, 13.264], [5.266, 2.691, 11.734], [6.166, 9.104, 7.288], [8.04, 3.655, 6.754], [4.052, 3.788, 12.073], [0.431, 5.339, 9.343], [8.946, 7.977, 8.95], [9.86, 1.13, 7.737], [0.243, 0.712, 13.63], [0.229, 0.934, 11.996], [0.89, 2.525, 9.494], [2.357, 2.89, 5.231], [9.149, 9.506, 11.657], [7.538, 6.145, 10.714], [6.804, 4.389, 5.943], [0.171, 10.077, 11.061], [1.598, 4.3, 7.24], [4.002, 9.039, 11.321], [5.981, 8.136, 5.981], [6.508, 10.056, 11.63], [1.528, 5.65, 5.03], [4.988, 10.316, 11.048], [9.491, 1.085, 6.15], [6.134, 3.909, 9.045], [8.904, 10.156, 5.698], [3.611, 9.394, 7.476], [0.962, 7.053, 5.711], [6.433, 2.773, 12.804], [-0.043, 7.988, 9.518], [8.387, 6.528, 9.388], [0.561, -0.036, 9.555], [6.433, 5.167, 10.07], [7.685, 9.104, 11.071], [3.904, 7.566, 10.567], [8.875, 8.168, 7.424], [4.966, 9.235, 8.367], [0.256, 5.11, 7.743], [4.404, 6.45, 11.647], [9.786, 5.713, 12.666], [3.306, 9.262, 5.877], [0.823, 6.742, 10.091], [5.123, 10.442, 9.429], [8.444, 2.309, 5.93], [2.374, 6.254, 23.613], [9.22, 7.47, 19.522], [2.37, 1.005, 23.616], [2.266, -0.158, 19.943], [5.872, 8.694, 23.672], [6.203, 2.366, 19.539], [4.119, 1.045, 21.662], [4.1, 3.969, 18.351], [9.372, 4.883, 22.142], [4.122, 2.298, 23.246], [0.623, 7.547, 23.244], [7.616, 6.336, 16.401], [7.621, 7.547, 23.243], [1.826, 2.213, 18.651], [0.496, 6.241, 19.462], [9.381, -0.261, 19.979], [7.621, 1.047, 21.661], [0.622, 2.297, 23.244], [0.525, 1.046, 19.608], [2.372, 8.695, 23.675], [9.975, 6.823, 13.862], [0.624, 3.768, 21.856], [0.618, 1.046, 21.66], [2.372, 3.446, 23.673], [9.371, 6.251, 23.614], [7.619, 6.297, 21.659], [7.694, 4.959, 17.989], [2.513, 9.286, 18.201], [5.87, 6.254, 23.614], [9.372, 3.443, 23.667], [6.727, 7.297, 18.268], [2.374, 10.133, 22.147], [7.648, 6.114, 19.608], [5.872, 1.005, 23.616], [5.872, 4.884, 22.143], [3.909, 2.026, 16.427], [0.174, 5.265, 17.768], [9.209, 3.653, 18.005], [5.763, 9.078, 18.388], [7.622, 9.02, 21.856], [5.872, 10.134, 22.146], [9.372, 8.691, 23.667], [5.872, 3.445, 23.67], [7.685, 1.117, 19.282], [4.12, 6.295, 21.657], [7.969, 2.163, 17.433], [8.691, 4.911, 15.582], [2.336, 5.434, 19.908], [5.819, 5.328, 20.058], [4.122, 3.768, 21.856], [4.122, 7.546, 23.244], [2.32, 3.907, 15.682], [8.976, 7.822, 16.576], [7.622, 2.298, 23.244], [4.504, 7.196, 15.303], [9.487, 8.946, 18.219], [4.122, 9.018, 21.857], [0.406, -0.038, 17.861], [4.248, 4.073, 16.316], [4.147, 5.879, 19.125], [9.374, 10.133, 22.144], [0.626, 9.02, 21.857], [2.372, 4.883, 22.143], [7.621, 3.77, 21.855], [6.049, -0.274, 20.02], [6.632, 0.618, 14.986], [5.221, 8.812, 16.415], [9.376, 4.961, 20.003], [7.667, 9.937, 17.98], [9.372, 1.001, 23.616], [0.621, 6.294, 21.659], [2.506, 10.017, 16.326], [10.288, 3.057, 16.389], [4.487, 5.44, 14.192], [7.166, 7.59, 11.416], [6.085, 3.829, 15.745], [0.558, 5.223, 15.463], [7.687, 2.672, 14.874], [9.449, 2.311, 19.516], [4.499, 1.185, 11.776], [1.007, 7.947, 18.486], [4.547, 0.116, 15.314], [3.966, 7.965, 18.864], [4.16, 1.88, 19.354], [8.334, 9.244, 14.547], [9.351, 1.203, 14.273], [6.537, 7.104, 14.99], [2.261, 5.574, 12.863], [4.311, 0.025, 18.067], [1.701, 7.977, 13.463], [1.555, 1.74, 16.354], [1.565, 1.539, 14.075], [1.409, 3.192, 11.641], [2.235, 6.936, 15.384]]}, "run_times": ["melt and quench of 2 cells with the learned potential PET-MAD, 64 runs (166 atoms): 2,112 to 5,669 s each on 4 vCPUs (AMD EPYC, Intel Xeon).", "r²SCAN relaxation, 128 runs (166 atoms): 172 to 1,540 s each on 16 vCPUs (AMD EPYC, Intel Xeon).", "HSE06 single point, 4 runs (166 atoms): 456 to 964 s each on 16 vCPUs (AMD EPYC, Intel Xeon)."]}